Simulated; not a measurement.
{"formula": "BaMgAg2In2", "space_group": "P-3m1", "property": "relaxed structure and formation energy", "method": {"name": "r²SCAN", "program": "dft", "known_error": "On alloys and other crystals with few anions or none in our tests, it missed measured formation enthalpies by 0.05 eV per atom and volumes by 1.5% on average. Its competing phases and elements may have used any of our builds. Put on one zero, their energies agreed within 0.13 meV per atom in nine of ten, but about one magnetic run in fifty ended in another state."}, "notes": ["A learned potential took the relaxation's first steps, and DFT finished it. No distortion of lower symmetry was looked for, except any that an order of spins or orbitals brings, so the crystal may be unstable against one.", "The hull is built from a list of measured and predicted phases of these elements, in the same method. Most of those were relaxed by a learned potential and then loosely by DFT, which in a few left the potential's cell as it was.", "In our tests the cohesive energies of 22 transition metals missed by 0.4 eV per atom on average, and a compound carries its elements' errors in proportion.", "The states at the Fermi level are averaged over about 0.1 eV.", "The formation energy is relative to bcc Ba, hcp Mg, fcc Ag and tetragonal In.", "Our list of phases has no other structure of this formula, so none was compared."], "values": {"formation_energy_eV_per_atom": -0.343, "energy_above_hull_meV_per_atom": 64, "cohesive_energy_eV_per_atom": 2.72, "band_gap_eV": 0.0, "states_at_fermi_level_per_eV_per_atom": 0.45, "unenhanced_sommerfeld_coefficient_mJ_per_K2_per_mol_of_atoms": 1.07, "density_g_per_cm3": 6.31, "volume_Å3_per_atom": 26.63, "magnetic_order": "none", "dimensions_of_bonding": 3, "is_polar": false, "nearest_neighbours_Å": {"Ag–In": 2.77, "Mg–Ag": 3.03, "Ba–In": 3.66}, "neighbours": {"Ba": "6 In at 3.66 Å, 6 Ag at 3.92 Å and 2 Mg at 4.07 Å", "Mg": "6 Ag at 3.03 Å, 6 In at 3.21 Å and 2 Ba at 4.07 Å", "Ag": "4 In (3 at 2.77 and 1 at 2.93 Å), 3 Mg at 3.03 Å, 3 Ag at 3.75 Å and 3 Ba at 3.92 Å", "In": "4 Ag (3 at 2.77 and 1 at 2.93 Å), 3 Mg at 3.21 Å and 3 Ba at 3.66 Å"}, "lowest_mixture_of_other_formulas": [{"formula": "BaIn2", "space_group": "Imma", "share_of_atoms": 0.5, "formation_energy_eV_per_atom": -0.655, "structure_is_from": "the Materials Project"}, {"formula": "MgAg3", "space_group": "Cmcm", "share_of_atoms": 0.333, "formation_energy_eV_per_atom": -0.13, "structure_is_by_analogy": true}, {"formula": "MgAg", "space_group": "Pm-3m", "share_of_atoms": 0.167, "formation_energy_eV_per_atom": -0.211, "structure_is_from": "the Materials Project"}], "energy_above_that_mixture_meV_per_atom": 64}, "structure": {"cell": {"a": 4.759, "c": 8.145}, "sites": [["Ba", "1a", 0, 0, 0], ["Mg", "1b", 0, 0, 0.5], ["Ag", "2d", "1/3", "2/3", 0.3434], ["In", "2d", "1/3", "2/3", 0.7029]], "relaxed_in": "r²SCAN", "before_relaxation": {"source": "a calculated one from the Alexandria database", "space_group": "P-3m1", "cell": {"a": 4.82, "c": 8.079}, "sites": [["Ba", "1a", 0, 0, 0], ["Mg", "1b", 0, 0, 0.5], ["Ag", "2d", "1/3", "2/3", 0.3427], ["In", "2d", "1/3", "2/3", 0.7093]]}}, "notes_on_the_results": {"notes": ["No lower state came from starting with parallel spins."]}, "run_times": {"relaxation_and_ground_state": ["The learned potential PET-MAD, first guess at the structure, which DFT may not use (6 atoms): 16 s on 4 vCPUs (AMD EPYC).", "r²SCAN single point, 5 runs (6 atoms): from 8 s (243 k-points, light settings) to 17 s (648 k-points) on 4 vCPUs (AMD EPYC), summing to 61 s.", "r²SCAN relaxation (6 atoms, 288 k-points, 5 steps): 20 s on 4 vCPUs (AMD EPYC).", "r²SCAN single point with band energies (6 atoms, 320 k-points, bands at 161 k-points): 19 s on 4 vCPUs (AMD EPYC).", "Together these used 7.7 vCPU-minutes."]}}